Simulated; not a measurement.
{"material": "amorphous La₆₉Si₁₄Ta₁₂Al₅ oxide", "family": "amorphous high-κ oxides", "design": {"base": "La", "second": "Al", "second_percent": 5, "third": "Si", "third_percent": 14, "fourth": "Ta", "fourth_percent": 12, "nitrogen": 0}, "nominal_atomic_percent": {"Al": 1.86, "La": 25.65, "O": 62.83, "Si": 5.2, "Ta": 4.46}, "method": "One cell of this glass, which learned potentials quenched from the melt and DFT then relaxed. One cell's values scatter about the glass's. Springs kept the hot anions from pairing. So fast a quench leaves more disorder than a real glass has, and the composition may really crystallise or unmix. VASP then calculated the cells in r²SCAN+rVV10 at one k-point, without spin. A cell counts as relaxed if no force is over 0.15 eV/Å. A learned potential proposes how the ions follow a strain or a field, and directions in which it slides are pinned. That can leave one cell's modulus a fifth too high. The moduli are Voigt's averages, an upper bound. Neighbours are counted within 1.32 times the cation's usual distance to its three nearest anions, and their means are over the cations. The mean bond length averages each kind of bond's median. The formation energy is from the elements' crystals and molecules, whose runs had their own cutoff and k-meshes, with no correction. The electrons' responses are plain r²SCAN's. The spectrum is of independent electrons on a finer mesh, with the empty bands raised by HSE06's shift. Tauc's line is fitted where α is 30,000 to 200,000 per cm, and no gap is given where it ends well below the cells' lowest transitions. The index is at 633 nm, from ε∞ in a finite field, with that spectrum's dispersion.", "check_against_measurements": {"summary": "Against measurements on dense films and bulk glasses of oxides and oxynitrides, this method's mean error, and its root-mean-square error in a change, were: density 1% low and 5% (45 cases); Young's modulus 18% low and 21% (29 cases); index 1% high and 3% (34 cases); dielectric constant κ 3% low and 37% (76 cases); Tauc gap 13% low and 23% (31 cases, and 1 with no value). Over amorphous materials of all sorts, they were 1% high and 2% for 50 bond lengths, and 1% high and 13% for 53 coordination numbers. No formation energy or thermal conductivity was compared.", "properties": {"density": {"bar": "met", "least_change_taken_as_resolved": "12%"}, "Young's modulus": {"bar": "missed, with an error in a change of 21% (23% among films), against a bar of 11% and 64% for predicting no change", "least_change_taken_as_resolved": "26%"}, "refractive index": {"bar": "missed, with an error in a change of 4.1% among films, against a bar of 3.5% and 19% for predicting no change", "least_change_taken_as_resolved": "7%"}, "dielectric constant κ": {"bar": "missed, with an error in a change of 37% (45% among films), against a bar of 15% and 90% for predicting no change", "least_change_taken_as_resolved": "57%"}, "Tauc gap": {"bar": "missed, with an error in a change of 23%, against a bar of 9% and 39% for predicting no change", "least_change_taken_as_resolved": "26%"}, "mean bond length": {"bar": "missed, with an error in a change of 2.7% among films, against a bar of 2% and 22% for predicting no change", "least_change_taken_as_resolved": "4%"}, "mean coordination number": {"bar": "missed, with an error in a change of 13% (15% among films), against a bar of 10% and 69% for predicting no change", "least_change_taken_as_resolved": "17%"}}}, "known_limit": "In the comparison with measurements, five of nine films with much La or Zr had a calculated κ of 1.6 to 1.8 times the measured one, though two of LaLuO₃ had a third too little. So a rise in κ that comes from adding either may not be real.", "atoms_in_the_cell": {"Al": 1, "La": 26, "O": 63, "Si": 5, "Ta": 5}, "density_g_per_cm3": 6.194, "youngs_modulus_gpa": 73.894, "mean_coordination": 6.351, "mean_bond_length_angstrom": 2.356, "formation_energy_ev_per_atom": -3.57, "static_dielectric_constant": 22.049, "refractive_index": 2.008, "tauc_gap_ev": 5.337, "bulk_modulus_gpa": 65.744, "shear_modulus_gpa": 28.147, "electronic_dielectric_constant": 3.914, "hse06_gap_between_levels_at_gamma_ev": 5.025, "failures": [], "structure_from_the_learned_potential": {"cubic_cell_side_angstrom": 11.586, "positions_angstrom": {"Al": [[6.014, 9.028, 5.496]], "La": [[4.242, 8.859, 8.114], [2.245, 5.645, 5.785], [3.55, 0.864, 2.456], [10.063, 1.074, 2.397], [7.488, 1.926, 4.589], [7.616, 2.867, 8.124], [0.752, 10.443, 8.45], [2.799, 6.391, 10.369], [1.263, 7.016, 2.037], [9.527, 8.884, 0.542], [10.176, 4.909, 5.972], [6.766, 6.422, 10.667], [6.534, 5.713, 5.898], [0.713, 9.764, 4.606], [4.75, 5.114, 2.228], [8.814, 8.182, 7.533], [4.33, 9.176, 0.62], [8.879, 4.931, 1.87], [10.492, 1.141, 10.562], [1.469, 3.38, 0.551], [0.975, 3.341, 8.561], [3.871, 0.523, 6.706], [0.921, 10.522, 0.918], [3.481, 1.052, 10.218], [0.757, 1.727, 5.027], [6.86, 2.468, 0.124]], "O": [[8.188, 3.96, 10.222], [3.196, 5.299, 7.965], [5.302, 2.705, 3.29], [8.478, 10.552, 8.185], [8.913, 2.691, 1.178], [6.589, 11.373, 0.107], [9.381, 6.095, 11.463], [1.551, 11.383, 6.097], [9.958, 3.99, 8.149], [3.381, 2.46, 8.017], [8.687, 7.343, 2.229], [2.675, 3.826, 10.125], [6.696, 4.703, 0.928], [0.188, 5.976, 9.478], [3.11, 11.159, 0.458], [8.083, 1.046, 9.901], [7.784, 9.086, 10.38], [3.699, 2.297, 0.81], [1.858, 7.945, 8.592], [5.272, 10.889, 2.306], [3.14, 6.629, 3.546], [4.32, 4.495, 4.903], [0.845, 0.01, 3.281], [0.26, 6.551, 6.901], [5.488, 2.506, 9.677], [5.728, 7.394, 1.506], [10.675, 0.875, 7.819], [5.913, 4.46, 7.811], [4.894, 5.202, 10.273], [7.823, 0.956, 6.646], [11.06, 3.637, 10.568], [9.877, 0.816, 4.985], [7.427, 9.527, 1.76], [10.894, 8.366, 8.612], [5.057, 10.294, 6.142], [1.21, 1.29, 9.667], [11.406, 8.867, 2.223], [10.364, 9.954, 6.277], [8.672, 6.566, 5.941], [8.603, 6.307, 8.947], [9.711, 11.115, 0.822], [5.669, 10.824, 9.074], [0.246, 1.368, 0.867], [3.225, 1.935, 4.743], [11.4, 10.481, 10.497], [0.855, 3.685, 6.243], [5.515, 2.22, 5.839], [7.44, 8.896, 4.489], [4.741, 7.942, 10.207], [5.071, 8.221, 4.202], [1.316, 3.243, 3.118], [2.713, 8.228, 5.564], [7.993, 3.789, 5.828], [11.429, 4.935, 1.737], [6.779, 6.014, 3.533], [10.343, 3.578, 3.76], [3.041, 10.793, 8.572], [2.212, 8.272, 0.309], [2.736, 5.45, 0.987], [0.401, 5.63, 4.146], [2.726, 9.176, 3.092], [6.226, 7.957, 6.898], [7.565, 0.599, 2.512]], "Si": [[0.117, 4.321, 3.224], [6.781, 11.02, 1.725], [3.45, 8.136, 4.113], [4.545, 2.909, 4.736], [0.396, 7.201, 8.385]], "Ta": [[4.369, 3.972, 8.848], [7.045, 7.828, 2.92], [7.332, 10.838, 9.785], [9.496, 0.005, 6.717], [9.779, 4.992, 9.888]]}}, "structure_relaxed_by_dft": {"cubic_cell_side_angstrom": 11.512, "positions_angstrom": {"Al": [[6.034, 9.017, 5.447]], "La": [[4.148, 8.723, 7.966], [2.232, 5.613, 5.775], [3.55, 0.846, 2.453], [9.982, 1.006, 2.38], [7.478, 1.985, 4.529], [7.539, 2.852, 8.068], [0.726, 10.384, 8.42], [2.729, 6.368, 10.31], [1.262, 6.98, 2.07], [9.46, 8.802, 0.446], [10.091, 4.923, 5.938], [6.71, 6.257, 10.394], [6.466, 5.702, 5.885], [0.71, 9.711, 4.578], [4.72, 5.082, 2.167], [8.772, 8.16, 7.442], [4.423, 9.098, 0.546], [8.8, 4.922, 1.833], [10.362, 1.091, 10.521], [1.449, 3.347, 0.536], [0.896, 3.173, 8.479], [3.859, 0.527, 6.676], [0.982, 10.43, 0.899], [3.519, 0.984, 10.14], [0.771, 1.742, 4.964], [6.777, 2.435, 0.137]], "O": [[8.141, 3.931, 10.165], [3.344, 5.437, 7.886], [5.317, 2.709, 3.292], [8.397, 10.509, 8.122], [8.808, 2.651, 1.246], [6.462, 11.285, 0.12], [9.307, 6.111, 11.325], [1.539, 11.332, 6.077], [9.924, 3.908, 8.086], [3.322, 2.507, 7.937], [8.692, 7.307, 2.213], [2.574, 3.85, 9.989], [6.661, 4.648, 0.899], [0.178, 5.905, 9.386], [3.166, 11.068, 0.447], [7.986, 1.048, 9.848], [7.673, 8.986, 10.285], [3.733, 2.291, 0.787], [1.801, 7.92, 8.542], [5.228, 10.77, 2.362], [3.125, 6.573, 3.55], [4.286, 4.502, 4.901], [0.923, 0.018, 3.255], [0.181, 6.608, 6.825], [5.449, 2.469, 9.543], [5.653, 7.326, 1.553], [10.606, 0.921, 7.796], [5.968, 4.624, 7.978], [4.774, 5.061, 10.38], [7.772, 0.952, 6.548], [10.989, 3.567, 10.518], [9.877, 0.798, 4.936], [7.343, 9.417, 1.7], [10.762, 8.322, 8.669], [5.028, 10.264, 6.041], [1.228, 1.164, 9.642], [11.346, 8.854, 2.207], [10.328, 9.881, 6.28], [8.592, 6.573, 5.834], [8.6, 6.208, 8.775], [9.487, 11.072, 0.741], [5.578, 10.78, 9.006], [0.235, 1.323, 0.875], [3.23, 1.927, 4.715], [11.27, 10.349, 10.491], [0.852, 3.695, 6.202], [5.51, 2.275, 5.873], [7.454, 8.903, 4.44], [4.71, 7.819, 10.056], [5.105, 8.11, 4.212], [1.317, 3.248, 3.087], [2.789, 8.137, 5.617], [7.931, 3.813, 5.829], [11.334, 4.923, 1.705], [6.801, 5.922, 3.495], [10.26, 3.551, 3.75], [3.008, 10.686, 8.5], [2.251, 8.228, 0.328], [2.657, 5.41, 0.995], [0.384, 5.625, 4.123], [2.723, 9.12, 3.149], [6.217, 7.95, 6.866], [7.503, 0.556, 2.549]], "Si": [[0.098, 4.314, 3.196], [6.723, 10.92, 1.735], [3.477, 8.066, 4.13], [4.54, 2.92, 4.734], [0.338, 7.18, 8.338]], "Ta": [[4.317, 3.986, 8.823], [7.034, 7.762, 2.916], [7.243, 10.761, 9.724], [9.448, 0.024, 6.672], [9.749, 4.947, 9.801]]}}, "run_times": ["melt and quench on the learned potential PET-MAD-S 1.6 (with VASP's single points, to correct its pressure), 6 runs (99 to 102 atoms): 5,721 to 7,659 s each on 4 vCPUs (AMD EPYC, Intel Xeon).", "r²SCAN+rVV10 relaxation in VASP, 6 runs (99 to 102 atoms): 483 to 3,876 s each on 16 vCPUs (AMD EPYC, Intel Xeon).", "r²SCAN response to a field in VASP, 4 runs (99 to 102 atoms): 1,769 to 2,802 s each on 16 vCPUs (AMD EPYC, Intel Xeon).", "r²SCAN+rVV10 force constants in VASP, 4 runs (99 to 102 atoms): 692 to 1,668 s each on 16 vCPUs (AMD EPYC, Intel Xeon).", "r²SCAN+rVV10 elastic constants in VASP, 6 runs (99 to 102 atoms): 1,438 to 3,128 s each on 16 vCPUs (AMD EPYC, Intel Xeon).", "HSE06 levels in VASP, 4 runs (99 to 102 atoms): 306 to 657 s each on 16 vCPUs (AMD EPYC, Intel Xeon).", "r²SCAN optical spectrum in VASP, 4 runs (99 to 102 atoms): 1,082 to 1,422 s each on 16 vCPUs (AMD EPYC, Intel Xeon)."]}